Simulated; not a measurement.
{"material": "amorphous SiO₂/largely crystalline HfO₂ with an oxide layer of 75% Tb and 25% Ca", "family": "dipole layers between amorphous silica and largely crystalline hafnia", "design": {"dopant": "Tb", "codopant": "Ca", "share": 25}, "added_cations_1e14_per_cm2": {"Ca": 1.81, "Tb": 5.44}, "method": "Learned potentials made this structure. NEP89 quenched the two films, and PET-MAD relaxed them, and then, with every mass set to 25 u, melted the middle of the stack at 5000 K, held it at 3200 K for 4.5 ps, cooled it to 1400 K in 9 ps and then to 100 K, and relaxed it. r²SCAN in our DFT code at 500 eV (PAW, Γ point, dipole correction) then relaxed it for up to 12 steps, towards 0.12 eV/Å. Atoms tagged 0 stayed where the potentials put them, and those tagged 2 moved as one body. The undoped stacks' and crystalline oxides' values were calculated beforehand in our DFT code, with the same PAW files. A threshold shift is the vacuum step of a blank, which is the same stack with a layer of HfO₂, less this stack's. The learned potential is poor for open 4f shells, so it melted Y in place of Tb, and only the DFT relaxation tells the two apart. There Tb is trivalent, with its 4f electrons held in the core, so their levels are left out of the gap.", "check_against_measurements": "This method missed its check: for six elements, differences between mean shifts were 0.32 V off, where 0.25 was allowed and predicting no change gives 0.44. That supports a large change's direction, and not its size. The other quantities are unchecked. No measured shift was compared for Ca. No measured shift was compared for Tb.", "limits": "There is no silicon channel, gate metal or fixed charge, and the layer was put at the interface by hand. The potentials have no explicit long-range electrostatics. PET-MAD's energies favour large dipoles more than r²SCAN's do, so it probably exaggerates differences between layers. The slab's free faces can set its gap. The melt's height is fixed by an assumed volume for each oxide, which the added thickness mostly repeats.", "note": "This is one small glass. Its step scatters from glass to glass by 0.6 to 1.2 V, depending on the layer, so only the mean of many is a prediction. A state's shares are as our DFT code divides it among the atoms, and another division would give other shares.", "caution": "Some of these results are doubtful; see the notes after them.", "zero_of_the_shifts": "The blank only adds HfO₂ to HfO₂, which should shift nothing, yet its vacuum step lies 0.26 ± 0.05 V from that of the stack with no layer, for an unknown cause. So the zero of these shifts is unsure by about that much, and those from the blank were mostly more negative than the measured ones.", "threshold_shift_of_all_cells_V": {"mean": -0.544, "standard_error": 0.074, "cells": 127, "mean_from_the_stack_with_no_layer": -0.282}, "r2SCAN": {"vacuum_step_hafnia_less_silica_eV": -1.365, "slab_gap_eV": 4.207, "highest_filled_state_shares": {"Si": 0.02, "O": 0.94, "Hf": 0.03, "Tb": 0.0, "Ca": 0.01}, "lowest_empty_state_shares": {"Si": 0.0, "O": 0.39, "Hf": 0.6, "Tb": 0.0, "Ca": 0.0}, "threshold_shift_V": -0.5, "largest_force_left_eV_per_angstrom": 0.124, "dopants": {"Ca": {"effective_coordination_number": 4.0, "oxygen_bond_angstrom": 2.304, "share_of_its_oxygens_on_Si": 0.5, "share_of_its_oxygens_on_Hf": 0.5}, "Tb": {"effective_coordination_number": 5.2, "oxygen_bond_angstrom": 2.282, "share_of_its_oxygens_on_Si": 0.5, "share_of_its_oxygens_on_Hf": 0.57}}, "Si_O_Si_bridges": 40, "oxygens_on_one_Si": 16, "O_O_bonds": 0}, "structure_from_the_learned_potentials": {"cell_angstrom": [10.5, 10.5, 29.0], "elements": "Si O O O O Si O Si O O O O O O O O Si O O O O Si Si O Si Si Si Si O O O O O O O O O Si O O O Si Si O O O Si O Si Si Si Si O O Si O O O O O O O Si Si O O Si Si O Si O O O O O O O Hf O O O O O O Hf Hf Hf Hf Hf Hf Hf O O Hf Hf Hf Hf Hf Hf Hf Hf Hf Hf O O O O O Hf O O O Hf O O Hf O O O O O O O O O O O O O Hf O O Hf O O O O O Hf O O O O O Tb O O O Tb O Tb O O Ca O Tb Ca O O O Tb Tb O", "tags": "0000011001100101111111111000100010000001101111100111010010010100111111102211121211121211122221211111122122122111212211122212221222112222111221121111111111111111111", "positions_angstrom": [[9.438, 1.567, 7.285], [3.667, 6.087, 7.444], [10.252, 8.343, 5.664], [7.912, 2.169, 7.437], [0.241, 3.894, 8.566], [1.365, 7.066, 10.989], [9.509, 4.807, 10.944], [0.986, 3.529, 7.192], [6.335, 0.138, 7.199], [7.641, 8.555, 13.229], [6.039, 6.823, 11.796], [3.45, 8.221, 8.967], [4.907, 9.695, 5.307], [1.486, 2.744, 13.292], [9.073, 8.654, 8.163], [0.945, 1.634, 11.044], [2.097, 6.484, 15.068], [5.556, 10.24, 12.328], [1.791, 5.007, 14.324], [5.21, 2.35, 12.083], [4.595, 1.288, 14.533], [5.396, 5.637, 10.829], [0.65, 1.431, 12.622], [1.351, 5.654, 10.106], [10.421, 5.095, 9.562], [6.342, 1.71, 7.554], [2.511, 9.424, 8.377], [1.383, 8.343, 5.868], [2.684, 7.623, 11.566], [2.467, 2.821, 7.315], [5.47, 8.047, 7.248], [5.261, 2.635, 6.738], [9.582, 1.514, 12.965], [9.355, 0.16, 6.504], [1.267, 4.969, 6.518], [10.402, 2.577, 6.429], [9.43, 6.233, 8.904], [3.481, 10.419, 5.719], [10.253, 1.352, 8.678], [1.762, 10.342, 9.448], [5.299, 6.38, 9.394], [2.72, 5.62, 6.198], [9.294, 6.267, 11.71], [7.591, 2.029, 11.27], [5.929, 2.003, 9.182], [4.089, 5.065, 11.553], [4.977, 5.96, 15.109], [7.583, 8.795, 5.919], [6.082, 9.27, 6.384], [6.252, 2.638, 10.655], [5.558, 1.055, 13.226], [9.551, 7.772, 9.418], [2.229, 6.995, 5.434], [9.702, 10.196, 10.617], [9.071, 9.065, 6.575], [2.196, 9.582, 5.149], [1.059, 7.609, 14.678], [1.453, 8.596, 7.474], [3.56, 4.339, 5.531], [6.34, 4.281, 10.645], [3.37, 10.364, 7.359], [0.558, 8.038, 9.927], [4.518, 7.212, 8.256], [3.714, 2.834, 6.218], [1.206, 0.075, 13.237], [8.236, 5.908, 12.891], [1.045, 3.592, 14.672], [7.065, 7.084, 13.068], [1.728, 2.935, 15.925], [0.376, 0.557, 9.939], [2.188, 6.381, 16.663], [3.457, 1.497, 5.288], [0.317, 9.824, 21.825], [3.821, 2.05, 22.033], [7.518, 8.918, 17.846], [1.756, 0.679, 19.175], [6.738, 1.043, 19.287], [7.32, 0.577, 23.414], [5.535, 3.926, 20.129], [7.316, 9.823, 21.826], [0.528, 8.396, 18.168], [3.516, 3.599, 17.942], [2.049, 3.31, 20.197], [5.568, 6.984, 23.844], [7.348, 4.902, 19.748], [3.819, 0.576, 23.412], [8.796, 4.016, 16.398], [8.366, 2.009, 18.649], [1.053, 9.594, 14.951], [2.068, 8.415, 22.309], [9.069, 3.168, 22.329], [9.067, 4.542, 23.798], [2.07, 1.727, 23.849], [3.995, 10.272, 16.024], [5.569, 8.414, 22.309], [2.211, 2.005, 17.641], [0.249, 4.302, 19.676], [5.58, 7.774, 17.882], [7.465, 9.754, 19.701], [3.651, 4.62, 19.618], [2.323, 7.334, 18.401], [7.318, 5.834, 23.424], [3.818, 5.834, 23.423], [5.615, 8.878, 19.911], [9.068, 6.983, 23.844], [5.567, 9.788, 23.776], [9.321, 0.381, 19.223], [2.066, 4.542, 23.798], [5.57, 3.166, 22.33], [4.717, 4.392, 14.776], [3.712, 8.849, 17.805], [1.932, 0.306, 16.381], [0.318, 5.833, 23.422], [3.136, 9.285, 14.628], [3.816, 4.574, 21.844], [0.319, 0.577, 23.412], [8.11, 1.659, 16.72], [6.182, 6.688, 14.33], [5.688, 9.217, 16.174], [0.317, 4.575, 21.842], [5.568, 4.542, 23.798], [7.319, 4.576, 21.843], [2.178, 8.652, 20.169], [0.319, 2.052, 22.034], [9.071, 9.787, 23.777], [2.067, 6.983, 23.842], [4.069, 1.128, 17.641], [3.819, 7.298, 22.027], [0.317, 7.297, 22.026], [9.069, 8.413, 22.309], [1.679, 5.701, 19.365], [8.913, 3.264, 20.254], [2.07, 3.166, 22.329], [9.069, 1.726, 23.851], [7.318, 7.297, 22.026], [7.32, 2.052, 22.035], [6.931, 6.601, 18.886], [5.301, 6.203, 16.649], [0.42, 9.729, 19.674], [5.571, 1.726, 23.851], [2.07, 9.789, 23.777], [9.3, 5.686, 19.562], [9.118, 8.562, 20.204], [3.814, 9.822, 21.824], [8.205, 3.191, 13.255], [0.243, 6.752, 12.179], [4.134, 6.511, 19.008], [9.95, 3.684, 14.683], [3.814, 10.258, 19.565], [7.335, 3.8, 15.121], [9.077, 7.291, 18.095], [3.639, 6.699, 14.494], [8.65, 7.519, 10.806], [4.153, 8.437, 12.824], [10.286, 3.189, 18.002], [8.111, 10.394, 12.048], [5.504, 3.189, 16.624], [9.126, 5.87, 16.545], [7.422, 3.838, 18.029], [7.101, 1.156, 13.815], [7.703, 10.24, 15.772], [3.612, 3.753, 13.066], [9.65, 9.673, 15.432]]}, "structure_after_r2SCAN": {"cell_angstrom": [10.5, 10.5, 29.0], "elements": "Si O O O O Si O Si O O O O O O O O Si O O O O Si Si O Si Si Si Si O O O O O O O O O Si O O O Si Si O O O Si O Si Si Si Si O O Si O O O O O O O Si Si O O Si Si O Si O O O O O O O Hf O O O O O O Hf Hf Hf Hf Hf Hf Hf O O Hf Hf Hf Hf Hf Hf Hf Hf Hf Hf O O O O O Hf O O O Hf O O Hf O O O O O O O O O O O O O Hf O O Hf O O O O O Hf O O O O O Tb O O O Tb O Tb O O Ca O Tb Ca O O O Tb Tb O", "tags": "0000011001100101111111111000100010000001101111100111010010010100111111102211121211121211122221211111122122122111212211122212221222112222111221121111111111111111111", "positions_angstrom": [[9.438, 1.567, 7.285], [3.667, 6.087, 7.444], [10.252, 8.343, 5.664], [7.912, 2.169, 7.437], [0.241, 3.894, 8.566], [1.416, 7.076, 10.969], [9.515, 4.851, 10.982], [0.986, 3.529, 7.192], [6.335, 0.138, 7.199], [7.716, 8.675, 13.142], [6.151, 6.949, 11.668], [3.45, 8.221, 8.967], [4.907, 9.695, 5.307], [1.477, 3.03, 13.128], [9.073, 8.654, 8.163], [0.993, 1.717, 10.982], [2.076, 6.78, 15.004], [5.557, 10.355, 12.302], [1.779, 5.344, 14.205], [5.274, 2.464, 11.945], [4.538, 1.624, 14.288], [5.462, 5.702, 10.85], [0.668, 1.662, 12.56], [1.359, 5.645, 10.112], [10.426, 5.096, 9.567], [6.342, 1.71, 7.554], [2.511, 9.424, 8.377], [1.383, 8.343, 5.868], [2.739, 7.633, 11.54], [2.467, 2.821, 7.315], [5.47, 8.047, 7.248], [5.261, 2.635, 6.738], [9.587, 1.732, 12.85], [9.355, 0.16, 6.504], [1.267, 4.969, 6.518], [10.402, 2.577, 6.429], [9.43, 6.233, 8.904], [3.481, 10.419, 5.719], [10.253, 1.352, 8.678], [1.8, 10.363, 9.452], [5.28, 6.355, 9.381], [2.72, 5.62, 6.198], [9.334, 6.364, 11.712], [7.633, 2.069, 11.071], [5.871, 2.049, 9.132], [4.255, 5.113, 11.711], [4.948, 6.269, 15.114], [7.583, 8.795, 5.919], [6.082, 9.27, 6.384], [6.268, 2.717, 10.558], [5.593, 1.225, 13.098], [9.595, 7.778, 9.396], [2.229, 6.995, 5.434], [9.787, 10.218, 10.637], [9.071, 9.065, 6.575], [2.196, 9.582, 5.149], [1.06, 7.932, 14.618], [1.453, 8.596, 7.474], [3.56, 4.339, 5.531], [6.454, 4.359, 10.622], [3.37, 10.364, 7.359], [0.611, 8.028, 9.883], [4.518, 7.212, 8.256], [3.714, 2.834, 6.218], [1.184, 0.351, 13.298], [8.255, 6.036, 12.867], [1.002, 3.939, 14.452], [7.09, 7.23, 12.99], [1.702, 3.275, 15.698], [0.424, 0.593, 9.934], [2.156, 6.701, 16.614], [3.457, 1.497, 5.288], [0.49, 10.393, 21.641], [3.995, 2.619, 21.85], [7.645, 9.452, 17.688], [1.871, 1.174, 19.055], [7.043, 1.623, 18.86], [7.494, 1.147, 23.23], [5.718, 4.466, 19.854], [7.489, 10.393, 21.643], [0.714, 8.885, 17.946], [3.485, 4.138, 17.843], [2.244, 3.866, 20.093], [5.741, 7.554, 23.661], [7.58, 5.435, 19.502], [3.993, 1.145, 23.229], [8.581, 4.47, 15.911], [8.771, 2.587, 18.402], [1.08, 9.903, 15.026], [2.242, 8.984, 22.126], [9.242, 3.737, 22.146], [9.24, 5.111, 23.615], [2.243, 2.297, 23.665], [4.021, 10.722, 15.931], [5.742, 8.984, 22.126], [2.159, 2.54, 17.516], [0.469, 4.887, 19.542], [5.727, 8.312, 17.768], [7.661, 10.342, 19.496], [3.802, 5.185, 19.497], [2.473, 7.823, 18.247], [7.491, 6.403, 23.24], [3.991, 6.404, 23.24], [5.799, 9.455, 19.736], [9.241, 7.552, 23.661], [5.74, 10.358, 23.593], [9.526, 0.901, 19.054], [2.24, 5.111, 23.614], [5.743, 3.736, 22.146], [4.638, 4.686, 15.018], [3.822, 9.356, 17.666], [1.956, 0.733, 16.33], [0.491, 6.403, 23.239], [3.139, 9.582, 14.664], [3.99, 5.144, 21.66], [0.493, 1.147, 23.229], [8.621, 2.289, 16.443], [6.117, 6.858, 14.183], [5.795, 9.796, 16.054], [0.491, 5.145, 21.659], [5.741, 5.112, 23.614], [7.492, 5.145, 21.66], [2.337, 9.17, 19.998], [0.492, 2.622, 21.85], [9.245, 10.356, 23.594], [2.24, 7.553, 23.659], [4.153, 1.662, 17.473], [3.992, 7.867, 21.844], [0.491, 7.866, 21.842], [9.242, 8.982, 22.126], [1.904, 6.296, 19.393], [9.1, 3.857, 20.055], [2.244, 3.736, 22.146], [9.243, 2.296, 23.668], [7.491, 7.866, 21.843], [7.494, 2.621, 21.851], [7.12, 7.116, 18.658], [5.368, 6.743, 16.572], [0.568, 10.183, 19.495], [5.745, 2.296, 23.668], [2.243, 10.358, 23.594], [9.525, 6.199, 19.104], [9.272, 9.103, 20.022], [3.987, 10.392, 21.641], [8.228, 3.461, 12.838], [0.293, 6.805, 12.166], [4.304, 7.07, 18.892], [9.913, 4.052, 14.38], [3.922, 10.81, 19.394], [7.206, 4.105, 14.671], [9.23, 7.833, 17.579], [3.626, 7.005, 14.48], [8.708, 7.581, 10.781], [4.094, 8.638, 12.823], [10.777, 3.505, 18.046], [8.153, 10.506, 12.0], [5.448, 3.56, 16.947], [8.996, 6.322, 16.128], [7.606, 4.316, 17.797], [7.117, 1.371, 13.701], [7.833, 10.8, 15.748], [3.748, 3.786, 13.263], [9.667, 9.812, 15.624]]}, "notes_on_the_results": {"known_limit": "Where our DFT code holds a lanthanide's 4f shell in the core, it uses pslibrary's PAW files with an added f projector. That projector was set by agreement with VASP, so a repeat in VASP isn't wholly independent. "}, "run_times": ["melt and quench of 2 cells with the learned potential PET-MAD, 64 runs (163 atoms): 2,043 to 5,479 s each on 4 vCPUs (AMD EPYC, Intel Xeon).", "r²SCAN relaxation in our DFT code, 127 runs (163 atoms): 131 to 1,026 s each on 16 vCPUs (AMD EPYC, Intel Xeon).", "HSE06 single point in our DFT code, 4 runs (163 atoms): 568 to 912 s each on 16 vCPUs (AMD EPYC, Intel Xeon)."]}